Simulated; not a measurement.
{"material": "amorphous SiO₂/largely crystalline HfO₂ with an oxide layer of 75% Gd and 25% Ra", "family": "dipole layers between amorphous silica and largely crystalline hafnia", "design": {"dopant": "Gd", "codopant": "Ra", "share": 25}, "added_cations_1e14_per_cm2": {"Gd": 5.44, "Ra": 1.81}, "method": "Learned potentials made this structure. NEP89 quenched the two films, and PET-MAD relaxed them, and then, with every mass set to 25 u, melted the middle of the stack at 5000 K, held it at 3200 K for 4.5 ps, cooled it to 1400 K in 9 ps and then to 100 K, and relaxed it. r²SCAN in VASP at 420 eV (PAW, Γ point, dipole correction) then relaxed it for up to 12 steps, towards 0.12 eV/Å. Atoms tagged 0 stayed where the potentials put them, and those tagged 2 moved as one body. A threshold shift is the vacuum step of a blank, which is the same stack with a layer of HfO₂, less this stack's. The learned potential is poor for open 4f shells, so it melted Y in place of Gd, and only the DFT relaxation tells the two apart. There Gd is trivalent, with its 4f electrons held in the core, so their levels are left out of the gap. Our DFT code has no PAW file of Eu, Gd or Yb with 4f in the core, so VASP calculated these cells. The undoped ones are our DFT code's.", "check_against_measurements": "This method missed its check: for six elements, differences between mean shifts were 0.32 V off, where 0.25 was allowed and predicting no change gives 0.44. That supports a large change's direction, and not its size. The other quantities are unchecked. Measured with Gd alone, in other stacks: about −0.35 V from a cap of unknown dose, though +0.11 V without the gate's silicon overlayer (Caraveo-Frescas et al., Applied Physics Letters, 2012). No measured shift was compared for Ra.", "limits": "There is no silicon channel, gate metal or fixed charge, and the layer was put at the interface by hand. The potentials have no explicit long-range electrostatics. PET-MAD's energies favour large dipoles more than r²SCAN's do, so it probably exaggerates differences between layers. The slab's free faces can set its gap. The melt's height is fixed by an assumed volume for each oxide, which the added thickness mostly repeats.", "note": "This is one small glass. Its step scatters from glass to glass by 0.6 to 1.2 V, depending on the layer, so only the mean of many is a prediction. A state's shares are of its weight inside VASP's PAW spheres, and another division would give other shares.", "zero_of_the_shifts": "The blank only adds HfO₂ to HfO₂, which should shift nothing, yet its vacuum step lies 0.26 ± 0.05 V from that of the stack with no layer, for an unknown cause. So the zero of these shifts is unsure by about that much, and those from the blank were mostly more negative than the measured ones.", "threshold_shift_of_all_cells_V": {"mean": -0.665, "standard_error": 0.073, "cells": 128, "mean_from_the_stack_with_no_layer": -0.4}, "r2SCAN": {"vacuum_step_hafnia_less_silica_eV": -0.782, "slab_gap_eV": 4.238, "highest_filled_state_shares": {"Si": 0.0, "O": 0.9, "Hf": 0.06, "Ra": 0.02, "Gd": 0.02}, "lowest_empty_state_shares": {"Si": 0.01, "O": 0.25, "Hf": 0.1, "Ra": 0.23, "Gd": 0.4}, "threshold_shift_V": -0.745, "largest_force_left_eV_per_angstrom": 0.216, "dopants": {"Gd": {"effective_coordination_number": 5.39, "oxygen_bond_angstrom": 2.283, "share_of_its_oxygens_on_Si": 0.46, "share_of_its_oxygens_on_Hf": 0.54}, "Ra": {"effective_coordination_number": 5.44, "oxygen_bond_angstrom": 2.766, "share_of_its_oxygens_on_Si": 0.25, "share_of_its_oxygens_on_Hf": 0.75}}, "Si_O_Si_bridges": 43, "oxygens_on_one_Si": 10, "O_O_bonds": 0}, "structure_from_the_learned_potentials": {"cell_angstrom": [10.5, 10.5, 30.0], "elements": "Si Si O O Si O Si O Si Si O O O O O O Si O O Si O O Si O O O O O Si O O O O Si O O Si Si O O Si O Si Si O O Si Si O O O O O O Si O O O O O O O Si O O Si O Si Si O O Si O O O Hf Hf O Hf Hf O Hf Hf O O O O O O Hf O O O O O O O O O Hf Hf O O O Hf Hf O O O Hf O O O O Hf O Hf O O Hf Hf O Hf Hf Hf Hf O O O O O Hf O Hf O O O O O Hf O O O Hf O Ra Gd Ra Gd O O Gd Gd Gd O O O Gd O O O O O", "tags": "1010111100011110001000011011000000011001111000111010100111000110000100011122122211121221221112212221211211121222212111221211212111222211212111221111111111111111111", "positions_angstrom": [[10.455, 5.199, 11.366], [3.743, 7.962, 6.46], [7.379, 8.742, 12.181], [6.683, 7.696, 8.355], [8.664, 5.938, 13.893], [1.356, 8.026, 9.698], [8.04, 9.566, 10.957], [2.697, 5.613, 9.514], [7.82, 4.75, 7.513], [2.595, 2.684, 7.79], [5.491, 1.182, 6.627], [3.784, 0.688, 13.361], [5.446, 2.356, 12.174], [6.434, 0.658, 13.719], [6.984, 9.665, 9.73], [7.615, 5.301, 9.032], [2.109, 6.927, 8.77], [10.08, 1.79, 8.626], [6.282, 6.751, 10.818], [6.416, 6.373, 9.24], [4.412, 10.348, 8.589], [3.906, 3.559, 8.109], [4.159, 0.345, 7.052], [8.325, 0.586, 11.35], [0.326, 1.548, 11.262], [9.396, 4.462, 7.35], [5.064, 7.765, 13.073], [5.119, 0.065, 11.172], [6.806, 7.455, 6.744], [1.114, 6.364, 7.638], [6.284, 1.548, 9.123], [2.072, 2.208, 9.226], [2.573, 7.153, 5.608], [4.028, 4.717, 9.23], [5.128, 5.672, 8.577], [0.117, 3.874, 10.387], [10.235, 7.872, 9.778], [6.64, 1.864, 7.558], [7.368, 5.939, 6.488], [5.341, 4.476, 13.314], [1.994, 4.59, 13.567], [9.309, 5.429, 12.493], [9.396, 1.423, 12.204], [9.496, 8.738, 6.816], [3.752, 9.564, 6.16], [1.523, 3.654, 7.116], [5.209, 0.781, 12.637], [0.522, 2.386, 9.834], [4.497, 4.224, 10.688], [0.493, 5.216, 5.42], [8.485, 4.625, 14.872], [6.892, 3.44, 7.281], [10.106, 6.348, 10.279], [9.544, 8.254, 8.377], [1.056, 6.641, 6.046], [9.499, 8.886, 10.775], [9.981, 0.695, 13.522], [1.308, 5.337, 12.278], [3.296, 7.754, 8.025], [2.926, 1.389, 6.899], [8.011, 1.134, 7.16], [8.669, 2.771, 12.613], [4.515, 3.672, 12.184], [10.473, 7.84, 5.863], [5.292, 7.533, 6.128], [9.605, 1.288, 7.132], [10.063, 10.273, 6.75], [5.663, 0.133, 9.649], [0.107, 3.94, 6.412], [7.954, 8.522, 6.273], [10.096, 2.412, 6.024], [6.424, 7.449, 12.297], [0.296, 5.835, 20.891], [0.463, 2.269, 20.881], [1.825, 4.021, 22.763], [8.545, 0.52, 24.144], [9.732, 3.91, 16.534], [4.543, 7.526, 22.569], [3.298, 0.522, 24.154], [5.959, 2.272, 23.044], [5.867, 9.231, 20.902], [9.713, 7.562, 16.667], [4.578, 3.862, 20.438], [9.796, 4.024, 22.558], [7.168, 9.903, 16.788], [9.795, 0.523, 22.562], [4.594, 2.276, 24.52], [3.409, 1.95, 20.319], [4.544, 0.526, 22.566], [0.712, 5.772, 23.044], [8.559, 1.938, 19.667], [2.848, 7.225, 19.485], [2.863, 4.218, 19.502], [9.793, 7.523, 22.559], [1.824, 7.524, 22.764], [0.315, 3.701, 18.383], [9.842, 2.275, 24.518], [7.402, 9.273, 24.568], [7.402, 5.768, 24.573], [4.788, 0.525, 20.483], [5.959, 9.272, 23.046], [3.394, 9.563, 20.264], [8.22, 4.29, 17.791], [2.152, 2.272, 24.58], [9.642, 7.381, 20.404], [9.753, 0.526, 20.41], [0.697, 0.448, 18.99], [2.153, 9.273, 24.579], [0.144, 7.693, 18.632], [3.297, 7.522, 24.156], [7.074, 0.522, 22.753], [4.544, 4.03, 22.569], [1.824, 0.522, 22.766], [5.821, 0.428, 18.739], [0.711, 2.272, 23.048], [7.194, 2.179, 15.935], [0.93, 0.468, 16.821], [8.234, 6.036, 19.936], [9.843, 9.268, 24.519], [8.548, 7.519, 24.145], [1.79, 2.49, 19.23], [7.401, 2.27, 24.567], [1.759, 8.932, 19.258], [6.995, 9.164, 18.578], [0.71, 9.272, 23.047], [4.519, 7.652, 20.454], [7.074, 4.022, 22.754], [0.451, 9.181, 20.919], [0.105, 5.727, 16.549], [2.908, 5.557, 14.474], [7.071, 7.52, 22.76], [3.297, 4.022, 24.155], [9.843, 5.77, 24.516], [8.547, 4.02, 24.143], [5.764, 4.029, 18.792], [2.22, 9.375, 17.396], [4.594, 5.773, 24.53], [5.305, 5.776, 20.86], [2.151, 5.773, 24.575], [6.762, 5.796, 18.216], [7.988, 7.414, 17.586], [8.562, 9.384, 19.811], [4.596, 9.275, 24.525], [5.957, 5.77, 23.052], [1.886, 0.428, 15.149], [2.601, 5.607, 17.416], [7.034, 2.318, 18.141], [4.316, 0.055, 15.994], [8.434, 0.363, 15.316], [9.986, 9.532, 16.349], [7.139, 6.411, 13.405], [9.506, 4.1, 20.187], [1.672, 1.53, 13.427], [4.999, 6.186, 14.549], [5.852, 2.286, 20.945], [2.992, 3.45, 12.74], [2.387, 1.826, 17.472], [7.034, 3.037, 13.912], [9.259, 7.183, 14.712], [5.7, 7.593, 18.784], [9.912, 1.846, 16.379], [1.074, 3.546, 14.388], [5.639, 5.838, 16.576]]}, "structure_after_r2SCAN": {"cell_angstrom": [10.5, 10.5, 30.0], "elements": "Si Si O O Si O Si O Si Si O O O O O O Si O O Si O O Si O O O O O Si O O O O Si O O Si Si O O Si O Si Si O O Si Si O O O O O O Si O O O O O O O Si O O Si O Si Si O O Si O O O Hf Hf O Hf Hf O Hf Hf O O O O O O Hf O O O O O O O O O Hf Hf O O O Hf Hf O O O Hf O O O O Hf O Hf O O Hf Hf O Hf Hf Hf Hf O O O O O Hf O Hf O O O O O Hf O O O Hf O Ra Gd Ra Gd O O Gd Gd Gd O O O Gd O O O O O", "tags": "1010111100011110001000011011000000011001111000111010100111000110000100011122122211121221221112212221211211121222212111221211212111222211212111221111111111111111111", "positions_angstrom": [[10.332, 5.117, 11.271], [3.743, 7.962, 6.46], [7.371, 8.73, 12.128], [6.683, 7.696, 8.355], [8.524, 5.774, 13.732], [1.356, 8.015, 9.704], [8.034, 9.533, 10.889], [2.696, 5.61, 9.507], [7.82, 4.75, 7.513], [2.595, 2.684, 7.79], [5.491, 1.182, 6.627], [3.742, 0.575, 13.243], [5.366, 2.224, 12.028], [6.387, 0.515, 13.592], [7.013, 9.638, 9.633], [7.615, 5.301, 9.032], [2.109, 6.927, 8.77], [10.08, 1.79, 8.626], [6.216, 6.781, 10.791], [6.416, 6.373, 9.24], [4.412, 10.348, 8.589], [3.906, 3.559, 8.109], [4.159, 0.345, 7.052], [8.298, 0.581, 11.181], [0.332, 1.48, 11.193], [9.396, 4.462, 7.35], [5.023, 7.833, 13.06], [5.123, -0.09, 11.098], [6.806, 7.455, 6.744], [1.114, 6.364, 7.638], [6.284, 1.548, 9.123], [2.072, 2.208, 9.226], [2.573, 7.153, 5.608], [4.028, 4.717, 9.23], [5.128, 5.672, 8.577], [0.032, 3.827, 10.28], [10.237, 7.852, 9.773], [6.64, 1.864, 7.558], [7.368, 5.939, 6.488], [5.24, 4.321, 13.269], [1.877, 4.398, 13.426], [9.095, 5.263, 12.297], [9.402, 1.285, 12.108], [9.496, 8.738, 6.816], [3.752, 9.564, 6.16], [1.523, 3.654, 7.116], [5.16, 0.658, 12.535], [0.524, 2.357, 9.814], [4.515, 4.202, 10.655], [0.493, 5.216, 5.42], [8.307, 4.477, 14.713], [6.892, 3.44, 7.281], [10.089, 6.319, 10.218], [9.544, 8.254, 8.377], [1.056, 6.641, 6.046], [9.501, 8.858, 10.77], [9.941, 0.365, 13.302], [1.145, 5.217, 12.219], [3.296, 7.754, 8.025], [2.926, 1.389, 6.899], [8.011, 1.134, 7.16], [8.737, 2.613, 12.642], [4.445, 3.547, 12.106], [10.473, 7.84, 5.863], [5.292, 7.533, 6.128], [9.605, 1.288, 7.132], [10.063, 10.273, 6.75], [5.691, 0.097, 9.604], [0.107, 3.94, 6.412], [7.954, 8.522, 6.273], [10.096, 2.412, 6.024], [6.363, 7.475, 12.268], [0.072, 5.419, 20.587], [0.252, 1.826, 20.574], [1.574, 3.582, 22.424], [8.293, 0.081, 23.806], [9.499, 3.501, 16.335], [4.292, 7.087, 22.231], [3.047, 0.084, 23.816], [5.708, 1.833, 22.706], [5.661, 8.813, 20.601], [9.56, 7.195, 16.474], [4.343, 3.428, 20.122], [9.544, 3.586, 22.22], [6.999, 9.516, 16.494], [9.543, 0.084, 22.224], [4.343, 1.837, 24.182], [3.206, 1.51, 20.002], [4.292, 0.087, 22.228], [0.46, 5.334, 22.706], [8.381, 1.441, 19.337], [2.691, 6.783, 19.175], [2.633, 3.785, 19.247], [9.541, 7.085, 22.221], [1.573, 7.085, 22.426], [0.131, 3.273, 18.085], [9.591, 1.836, 24.18], [7.151, 8.834, 24.23], [7.15, 5.329, 24.235], [4.552, 0.072, 20.166], [5.707, 8.834, 22.708], [3.186, 9.098, 20.029], [8.04, 3.886, 17.674], [1.9, 1.834, 24.241], [9.442, 6.976, 20.107], [9.595, 0.076, 20.085], [0.561, 0.01, 18.705], [1.901, 8.834, 24.24], [-0.007, 7.264, 18.368], [3.045, 7.084, 23.818], [6.822, 0.083, 22.414], [4.293, 3.591, 22.23], [1.572, 0.084, 22.428], [5.549, -0.064, 18.414], [0.46, 1.833, 22.709], [7.317, 1.969, 15.788], [0.862, 0.036, 16.554], [8.004, 5.676, 19.689], [9.592, 8.83, 24.18], [8.296, 7.08, 23.807], [1.598, 2.064, 18.936], [7.149, 1.831, 24.229], [1.603, 8.47, 18.969], [6.822, 8.741, 18.273], [0.459, 8.833, 22.709], [4.332, 7.219, 20.141], [6.823, 3.584, 22.416], [0.243, 8.743, 20.613], [-0.176, 5.318, 16.329], [2.776, 5.391, 14.31], [6.819, 7.081, 22.422], [3.045, 3.583, 23.817], [9.591, 5.331, 24.177], [8.296, 3.581, 23.805], [5.506, 3.649, 18.486], [2.117, 8.925, 17.152], [4.342, 5.334, 24.192], [5.116, 5.339, 20.542], [1.899, 5.334, 24.237], [6.586, 5.393, 18.026], [7.817, 7.02, 17.336], [8.382, 8.958, 19.497], [4.344, 8.836, 24.186], [5.705, 5.331, 22.713], [1.782, -0.113, 14.88], [2.324, 5.17, 17.133], [6.758, 1.878, 17.953], [4.254, -0.477, 15.708], [8.369, 0.029, 15.078], [9.84, 9.167, 16.193], [7.021, 6.346, 13.3], [9.272, 3.676, 19.867], [1.622, 1.283, 13.357], [4.856, 6.091, 14.43], [5.636, 1.837, 20.594], [2.897, 3.321, 12.562], [2.251, 1.435, 17.194], [6.967, 2.864, 13.807], [9.234, 6.994, 14.479], [5.535, 7.192, 18.512], [9.93, 1.476, 16.063], [0.998, 3.324, 14.247], [5.532, 5.492, 16.366]]}, "run_times": ["melt and quench of 2 cells with the learned potential PET-MAD, 64 runs (163 atoms): 2,218 to 5,334 s each on 4 vCPUs (AMD EPYC, Intel Xeon).", "r²SCAN relaxation in VASP, 128 runs (163 atoms): 1,166 to 4,806 s each on 16 vCPUs (AMD EPYC, Intel Xeon).", "HSE06 single point in VASP, 4 runs (163 atoms): 1,309 to 2,585 s each on 16 vCPUs (AMD EPYC, Intel Xeon)."]}